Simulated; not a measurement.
{"formula": "Ta3Ru3Pt2", "space_group": "Pmmm", "property": "relaxed structure and formation energy", "method": {"name": "r²SCAN", "program": "dft", "known_error": "On alloys and other crystals with few anions or none in our tests, it missed measured formation enthalpies by 0.05 eV per atom and volumes by 1.5% on average. Its competing phases and elements may have used any of our builds. Put on one zero, their energies agreed within 0.13 meV per atom in nine of ten, but about one magnetic run in fifty ended in another state."}, "notes": ["A learned potential took the relaxation's first steps, and DFT finished it. No distortion of lower symmetry was looked for, except any that an order of spins or orbitals brings, so the crystal may be unstable against one.", "The values with spin–orbit coupling rest on a further run, with no atom moved. All the others leave it out.", "The hull is built from a list of measured and predicted phases of these elements, in the same method. Most of those were relaxed by a learned potential and then loosely by DFT, which in a few left the potential's cell as it was.", "In our tests the cohesive energies of 22 transition metals missed by 0.4 eV per atom on average, and a compound carries its elements' errors in proportion.", "The states at the Fermi level are averaged over about 0.1 eV.", "A label such as Ta1 counts that element's sites, in the structure's order.", "The formation energy is relative to bcc Ta, hcp Ru and fcc Pt.", "Our list of phases has no other structure of this formula, so none was compared."], "values": {"formation_energy_eV_per_atom": -0.531, "energy_above_hull_meV_per_atom": 29, "cohesive_energy_eV_per_atom": 7.3, "band_gap_eV": 0.0, "states_at_fermi_level_per_eV_per_atom": 0.67, "unenhanced_sommerfeld_coefficient_mJ_per_K2_per_mol_of_atoms": 1.58, "density_g_per_cm3": 16.66, "volume_Å3_per_atom": 15.41, "magnetic_order": "none", "formation_energy_with_spin_orbit_eV_per_atom": -0.537, "band_gap_with_spin_orbit_eV": 0.0, "states_at_fermi_level_with_spin_orbit_per_eV_per_atom": 0.66, "dimensions_of_bonding": 3, "is_polar": false, "nearest_neighbours_Å": {"Ta–Ru": 2.65, "Ru–Pt": 2.77}, "neighbours": {"Ta1": "4 Ru at 2.77 Å, 4 Pt at 2.81 Å and 4 Ta at 2.97 Å [cuboctahedron]", "Ta2": "6 Ru (2 at 2.65, 2 at 2.68 and 2 at 2.94 Å), 4 Pt at 2.77 Å and 2 Ta at 2.97 Å [cuboctahedron]", "Ru1": "4 Ta at 2.68 Å, 4 Ru at 2.77 Å and 4 Pt at 2.77 Å [cuboctahedron]", "Ru2": "8 Ta (4 at 2.77 and 4 at 2.94 Å) and 4 Pt at 2.85 Å [cuboctahedron]", "Ru3": "4 Ta at 2.65 Å, 4 Ru at 2.77 Å and 4 Pt at 2.80 Å [cuboctahedron]", "Pt": "6 Ru (2 at 2.77, 2 at 2.80 and 2 at 2.85 Å) and 6 Ta (4 at 2.77 and 2 at 2.81 Å) [cuboctahedron]"}, "shortest_distances_of_other_pairs_Å": {"Pt–Pt": 3.87}, "lowest_mixture_of_other_formulas": [{"formula": "Ta3Ru5", "space_group": "Pbam", "share_of_atoms": 0.5, "formation_energy_eV_per_atom": -0.401, "structure_is_by_analogy": true}, {"formula": "TaPt2", "space_group": "Cmcm", "share_of_atoms": 0.375, "formation_energy_eV_per_atom": -0.817, "structure_is_from": "the Materials Project"}, {"formula": "TaRu", "space_group": "P2/m", "share_of_atoms": 0.125, "formation_energy_eV_per_atom": -0.429, "structure_is_from": "our own calculations"}], "energy_above_that_mixture_meV_per_atom": 29}, "structure": {"cell": {"a": 3.865, "b": 3.956, "c": 8.06}, "sites": [["Ta", "1a", 0, 0, 0], ["Ta", "2r", 0, 0.5, 0.275], ["Ru", "1c", 0, 0, 0.5], ["Ru", "1f", 0.5, 0.5, 0], ["Ru", "1h", 0.5, 0.5, 0.5], ["Pt", "2s", 0.5, 0, 0.2537]], "relaxed_in": "r²SCAN", "before_relaxation": {"source": "a calculated one from the Alexandria database", "space_group": "Pmmm", "cell": {"a": 3.902, "b": 3.985, "c": 8.088}, "sites": [["Ta", "1a", 0, 0, 0], ["Ta", "2r", 0, 0.5, 0.2732], ["Ru", "1c", 0, 0, 0.5], ["Ru", "1f", 0.5, 0.5, 0], ["Ru", "1h", 0.5, 0.5, 0.5], ["Pt", "2s", 0.5, 0, 0.254]]}}, "notes_on_the_results": {"notes": ["The relaxed crystal is itself among the listed phases, one from Alexandria.", "No lower state came from starting with parallel or opposed spins."]}, "run_times": {"relaxation_and_ground_state": ["The learned potential PET-MAD, first guess at the structure, which DFT may not use (8 atoms): 12 s on 4 vCPUs (AMD EPYC).", "r²SCAN single point, 9 runs (8 atoms): from 6 s (64 k-points, spin-polarised) to 14 s (294 k-points, spin-polarised, light settings) on 4 vCPUs, summing to 86 s.", "r²SCAN single point, 5 runs (16 atoms, spin-polarised, light settings): from 8 s (150 k-points) to 14 s (160 k-points) on 16 vCPUs, summing to 54 s.", "r²SCAN relaxation (8 atoms, 294 k-points, 5 steps): 21 s on 4 vCPUs (Intel Xeon 6975P-C).", "r²SCAN single point with band energies (8 atoms, 392 k-points, bands at 324 k-points): 9 s on 16 vCPUs (Intel Xeon).", "r²SCAN single point with density of states (8 atoms, 144 k-points, 1,152-point k-mesh for the density of states): 18 s on 4 vCPUs (Intel Xeon 6975P-C).", "r²SCAN+SOC single point with density of states (8 atoms, 144 k-points, 1,152-point k-mesh for the density of states): 38 s on 16 vCPUs (Intel Xeon).", "Together these used 36 vCPU-minutes."]}}